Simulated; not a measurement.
{"formula": "Rb2MgPu3O12", "space_group": "P-1", "property": "orbital make-up of the electronic states", "method": {"name": "r²SCAN+U (U = 1 eV on Pu), with Löwdin's projections of the states", "program": "dft", "known_error": "We haven't tested it with a U on an f shell, and without a U another choice of orbitals often changes a share by 10 to 60% of itself, and typically moves a centre by 0.1 eV, or by 0.3 for an early metal's d and 0.7 for a metal's p."}, "notes": ["The DFT code projects the states on free atoms' orbitals, made orthogonal by Löwdin's method, and our own script averages over energy, so counts and shares are approximate.", "A shell's centre is the mean energy of the middle 80% of its filled states, over all its element's atoms, and its marks are the means around their 10% and 90% points. Its count includes its share of the bonds, so a formally empty shell has one too.", "What a shell has below the lowest energy that is counted, as in the 2s bands of N, O and F, is left out, so its count can be short.", "Energies are from the valence-band top, and states are counted down to −12 eV, or −17 for Rb 4p. A shell may have gaps between its marks, so its centre is a mean and needn't be a level. Weight in a distant band can pull a mark far out, and the centre too.", "The U lowers the filled states of the shell that it acts on and raises the empty ones, so these figures depend on its size.", "In reality the 5f states of Pu are much changed by spin–orbit coupling and by correlation, which are left out, so their figures are only a rough guide.", "The shares of the highest filled and the lowest empty state are means over any states that are degenerate with them. Those within 0.3 eV can differ, since a flatter band nearby can outweigh that state.", "The rest of the states lies in shells that aren't named, such as most elements' outer s, or in no orbital, as between the atoms. Most metals' empty p shells aren't projected on, so their neighbours' counts and shares take in part of that weight.", "The d shell of Pu is wide enough to take in part of the neighbours' states, so its weight in the filled states can be too high.", "These states are calculated without spin–orbit coupling, which would split Rb 4p.", "The remaining notes are on the crystal's structure and ground state.", "With spin–orbit coupling a gap in r²SCAN+U is usually too narrow, so it needn't be nearer the real one than the gap without.", "r²SCAN+U can choose the wrong magnetic order, or give one to a crystal that really has none.", "With a U, an order of the f orbitals can distort a crystal far more than it really does."], "caution": "The crystal's structure or ground state is in some doubt; see the notes after the results.", "values": {"filled_shells": {"Rb 4p": {"electrons_per_atom": 6.0, "centre_eV": -9.8, "lower_mark_eV": -9.8, "upper_mark_eV": -9.8}, "Pu 6d": {"electrons_per_atom": 1.6, "centre_eV": -3.75, "lower_mark_eV": -4.7, "upper_mark_eV": -2.4}, "Pu 5f": {"electrons_per_atom": 4.8, "centre_eV": -2.21, "lower_mark_eV": -3.6, "upper_mark_eV": -0.7}, "O 2p": {"electrons_per_atom": 4.5, "centre_eV": -2.69, "lower_mark_eV": -4.4, "upper_mark_eV": -0.8}}, "shares_within_0.3_eV_of_the_valence_band_top_percent": {"Pu 5f": 54, "O 2p": 41, "Pu 6d": 1, "the rest": 4}, "shares_within_0.3_eV_of_the_conduction_band_bottom_percent": {"Pu 5f": 83, "O 2p": 13, "Pu 6d": 1, "the rest": 3}, "shares_of_the_highest_filled_state_percent": {"Pu 5f": 54, "O 2p": 41, "the rest": 5}, "shares_of_the_lowest_empty_state_percent": {"Pu 5f": 86, "O 2p": 10, "the rest": 4}, "other_spins_edge_below_the_valence_band_top_eV": 0.41, "other_spins_edge_above_the_conduction_band_bottom_eV": 0.11, "top_and_bottom_have_opposite_spins": false}, "structure": {"cell": {"a": 7.276, "b": 7.345, "c": 7.368, "alpha": 64.94, "beta": 64.62, "gamma": 64.95}, "sites": [["Rb", "2i", 0.3666, 0.3842, 0.3569], ["Mg", "1a", 0, 0, 0], ["Pu", "1b", 0, 0, 0.5], ["Pu", "1c", 0, 0.5, 0], ["Pu", "1d", 0.5, 0, 0], ["O", "2i", 0.0444, 0.0733, 0.6853], ["O", "2i", 0.055, 0.6625, 0.6954], ["O", "2i", 0.07, 0.6851, 0.0511], ["O", "2i", 0.302, 0.9363, 0.3528], ["O", "2i", 0.3212, 0.9484, 0.9248], ["O", "2i", 0.3316, 0.3183, 0.9347]], "relaxed_in": "r²SCAN+U (U = 1 eV on Pu)", "starting_structure": "a calculated one from the Alexandria database"}, "ground_state": {"method": "r²SCAN+U", "program": "dft", "energy_above_hull_meV_per_atom": 69, "magnetic_order": "ferrimagnetic", "kind_of_order_is_decided_in_this_method": false}, "notes_on_the_results": {"notes": ["The highest energy at which Rb 4p holds most of the states is −9.70 eV, and the next band begins 4.15 eV above that.", "The remaining notes are on the crystal's structure and ground state.", "The crystal's relaxation began in space group R-3m with 18 atoms in the primitive cell, and didn't keep that symmetry.", "The ground state's moments on plutonium are the spins alone, without the orbital moments that spin–orbit coupling brings. The real moments on plutonium, and their order, may be quite different, or they may vanish.", "The magnetic order is undecided, since the lowest states are too close to rank with confidence.", "The electrons with a U may settle in several states, and this is the lowest that a search found in this cell."]}, "run_times": {"this_property": ["r²SCAN+U single point with density of states (18 atoms, 4×4×4 k-mesh, 9×9×9 k-mesh for the density of states, spin-polarised): 6.5 min on 16 vCPUs (Intel Xeon)."]}}